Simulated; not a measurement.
{"formula": "TiMoGe4", "space_group": "C2/m", "property": "plasma frequency and Fermi velocity", "method": {"name": "r²SCAN", "program": "The DFT code and BoltzTraP2 26.3.1", "known_error": "In our tests on 28 metals, its plasma frequencies missed the measured ones by 13% in the median and were mostly too high, most of all in the magnets Fe and FeSn, at 1.7 and 2.6 times the measured."}, "notes": ["BoltzTraP2 interpolated the bands from 614 irreducible k-points. The sums over the Fermi surface are at 300 K, without spin–orbit coupling. The plasma frequency is Drude's, unscreened. All electrons are taken to have one mean free path λ, which isn't calculated. Correlations that make electrons heavier are left out."], "structure": {"cell": {"a": 8.996, "b": 3.308, "c": 6.719, "beta": 111.81}, "sites": [["Ti", "2a", 0, 0, 0], ["Mo", "2c", 0, 0, 0.5], ["Ge", "4i", 0.3377, 0, 0.6661], ["Ge", "4i", 0.3383, 0, 0.1745]], "relaxed_in": "r²SCAN", "starting_structure": "a calculated one from the Alexandria database"}, "values": {"plasma_frequency_eV": 4.65, "rms_fermi_velocity_1e5_m_per_s": 6.3, "resistivity_times_mean_free_path_1e-16_ohm_m2": 15.4, "lowest_plasma_frequency_eV": 3.51, "highest_plasma_frequency_eV": 5.32, "resistivity_times_mean_free_path_along_best_axis_1e-16_ohm_m2": 12.3, "resistivity_times_mean_free_path_along_worst_axis_1e-16_ohm_m2": 24.0}, "ground_state": {"method": "r²SCAN", "program": "dft", "energy_above_hull_meV_per_atom": 112, "magnetic_order": "none"}, "notes_on_the_results": {"notes": ["The plasma frequency is 5.32 eV along b, 4.93 at 5° from c and 3.51 at 5° from the normal to the bc plane, with a root mean square of 4.65. On their own k-mesh, these sums have 0.32 states per eV and atom at the Fermi level.", "The resistivity times λ is 12.3 × 10⁻¹⁶ Ω m² along b, 14.0 at 7° from c and 24.0 at 7° from the normal to the bc plane, with a harmonic mean of 15.4."]}, "run_times": {"this_property": ["r²SCAN single point with band energies (6 atoms, 480 k-points, bands at 216 k-points): 16 s on 4 vCPUs (AMD EPYC).", "r²SCAN single point with band energies, 2 runs (6 atoms, 480 k-points): 9 s (bands at 320 k-points) and 11 s (bands at 614 k-points) on 16 vCPUs (AMD EPYC).", "BoltzTraP2, band interpolation and Boltzmann transport, 2 runs (6 atoms, 5 bands): 7 s (216 irreducible k-points) and 7 s (614 irreducible k-points) on 4 vCPUs (AMD EPYC).", "Together these used 7.3 vCPU-minutes."]}}